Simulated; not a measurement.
{"formula": "BaPt6Ga12", "space_group": "R-3m", "property": "optical response and colour of a metal", "method": {"name": "r²SCAN", "program": "dft", "known_error": "In our tests on 21 metals, its reflectance near 633 nm missed the measured one by 4 percentage points in the median, but by 19 to 28 in copper, TiN and AuAl₂, and in an earlier test by 38 in VN."}, "notes": ["The spectrum is that of independent particles, without local fields or spin–orbit coupling. The free electrons' damping isn't calculated, but taken as 0.1 eV. The transitions between bands are smeared by 0.1 eV, and their lifetimes, which would smooth peaks and dips, are left out.", "A reflectance is a flat surface's at normal incidence, and the colour is that of its mirror reflection in daylight. They and ε are means over polarisations. The film is free-standing and has that mean ε, and the sunlight is AM1.5G. The sphere is far smaller than the wavelength, and a value for a range is a mean over photon energy.", "The lowest plasmon is taken as the first energy at which ε₁ rises through zero with an ε₂ under 2, or under 5 if that zero is sharp. The strongest peak of energy loss can lie far higher. Over 8 eV ε₁ often grazes zero, so the plasmon can be many eV wide, and another zero could have counted. Its energy hasn't been tested against measurement."], "structure": {"cell": {"a": 11.396, "c": 8.876}, "sites": [["Ba", "3a", 0, 0, 0], ["Pt", "18h", 0.1432, 0.8568, 0.5765], ["Ga", "18g", 0.3876, 0, 0.5], ["Ga", "18h", 0.0862, 0.9138, 0.321]], "relaxed_in": "r²SCAN", "starting_structure": "a calculated one from the Alexandria database"}, "values": {"unscreened_plasma_energy_of_free_electrons_eV": 2.09, "least_unscreened_plasma_energy_over_polarisations_eV": 1.95, "polarisation_of_plasmon_and_onset": "along c", "lowest_plasmon_eV": 14.04, "interband_onset_eV": null, "reflectance_percent": {"450 nm": 58, "550 nm": 57, "633 nm": 59, "650 nm": 59}, "permittivity_at_633_nm": {"ε1": -0.13, "ε2": 29}, "interband_ε2": {"0.5 eV": 56, "0.75 eV": 40, "1 eV": 40, "1.25 eV": 42, "1.5 eV": 40, "2 eV": 28, "3 eV": 16, "5 eV": 7.9}, "plasmonic_quality_−ε1/ε2_at_633_nm": 0.0, "colour_CIELAB": {"L*": 80, "a*": 1, "b*": -1, "C*": 1}, "sunlight_absorbed_by_an_opaque_piece_percent": 40, "daylight_through_a_10_nm_film_percent": 17, "width_of_hyperbolic_range_eV": 0.0, "absorption_of_a_small_sphere_in_water_um2_per_um3": {"400 to 700 nm": 12, "700 to 1350 nm": 3.4}, "mean_interband_ε2_from_800_to_2500_nm": 42}, "ground_state": {"method": "r²SCAN", "program": "dft", "energy_above_hull_meV_per_atom": 39, "magnetic_order": "none"}, "notes_on_the_results": {"notes": ["The free electrons' plasma energy is 2.09 eV (2.0 across c and 2.3 along c). The plasmon is given for light polarised along c, where the crystal conducts best. That polarisation's ε₁ first rises through zero at 0.19 eV, but with an ε₂ of 197 that is too damped to count as a plasmon. The lowest zero that is sharp, or has little loss, is the plasmon at 14.04 eV.", "For light polarised along c, the ε₂ of the transitions between bands is already over 1 at 0.3 eV, the lowest energy that is looked at, so no onset is given. A clear window, in which it stays under 1 just above the plasmon, is looked for only where the plasmon lies under 5 eV.", "At 633 nm, by axis, ε is −0.07 + 34i across c and −0.25 + 17i along c. Depending on the polarisation, it reflects 62% across c and 52% along c, a contrast of 10 points.", "The absorption of a small sphere of it in water has no strong, clear peak between 0.5 and 5 eV, but rises to 67 μm² per μm³ by 5 eV. The sphere's plasmon needs ε₁ near −3.5 and a small ε₂.", "From 1.98 eV to 3.34 eV, ε₁ is negative for one polarisation and positive for another, and that is the widest of several such stretches. But to count as hyperbolic it has to be larger in size than ε₂ in both, and no such range is 0.05 eV wide. Within that stretch it comes nearest at 2.38 eV, where ε is −4.3 + 26i across c and 2.9 + 19i along c."]}, "run_times": {"this_property": ["r²SCAN single point with independent-particle optics (19 atoms, 6×6×6 k-mesh, 270 bands, k·p interpolation between the k-points): 42 s on 16 vCPUs (AMD EPYC)."]}}